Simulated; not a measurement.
{"formula": "La6Sb2TeS3", "space_group": "C2/m", "property": "orbital make-up of the electronic states", "method": {"name": "r²SCAN+rVV10, with Löwdin's projections of the states", "program": "our DFT code", "known_error": "In our tests on 61 crystals, our DFT code and VASP agreed within 0.05 eV on a centre and 1 point on a share nine times in ten, but another choice of orbitals often changes a share by 10 to 60% of itself, and typically moves a centre by 0.1 eV, or by 0.3 for an early metal's d and 0.7 for a metal's p."}, "notes": ["Our DFT code projects the states on free atoms' orbitals, made orthogonal by Löwdin's method, and our own script averages over energy, so counts and shares are approximate.", "A shell's centre is the mean energy of the middle 80% of its filled states, over all its element's atoms, and its marks are the means around their 10% and 90% points. Its count includes its share of the bonds, so a formally empty shell has one too.", "Energies are from the Fermi level, and states are counted down to −12 eV, or −17 for La 5d, Sb 5s, Sb 5p, Te 5s, Te 5p and S 3p. A shell may have gaps between its marks, so its centre is a mean and needn't be a level. Weight in a distant band can pull a mark far out, and the centre too.", "Densities of states are of both spins, and are converged to about 5%, except beside narrow peaks and in dips. Those at the Fermi level are averaged over about 0.1 eV, so beside a steep edge they take in its tail.", "The rest of the states lies in shells that aren't named, such as most elements' outer s, or in no orbital, as between the atoms. Most metals' empty p shells aren't projected on, so their neighbours' counts and shares take in part of that weight.", "The d shell of La is wide enough to take in part of the neighbours' states, so its weight in the filled states and at the Fermi level can be too high.", "The f shell of La is empty in the free atom, so its count is mixed in from other states, and its weight in the filled states and at the Fermi level depends much on the projection.", "These states are calculated without spin–orbit coupling, which would split Sb 5p and Te 5p."], "values": {"filled_shells": {"La 5d": {"electrons_per_atom": 2.1, "centre_eV": null, "lower_mark_eV": null, "upper_mark_eV": -0.3}, "La 4f": {"electrons_per_atom": 0.2, "centre_eV": -2.15, "lower_mark_eV": -4.7, "upper_mark_eV": -0.2}, "Sb 5s": {"electrons_per_atom": 1.5, "centre_eV": -9.11, "lower_mark_eV": -9.3, "upper_mark_eV": -8.7}, "Sb 5p": {"electrons_per_atom": 3.7, "centre_eV": -2.26, "lower_mark_eV": -3.1, "upper_mark_eV": -1.6}, "Te 5s": {"electrons_per_atom": 1.6, "centre_eV": -11.96, "lower_mark_eV": -12.0, "upper_mark_eV": -11.9}, "Te 5p": {"electrons_per_atom": 4.4, "centre_eV": -3.67, "lower_mark_eV": -4.7, "upper_mark_eV": -2.8}, "S 3p": {"electrons_per_atom": 4.5, "centre_eV": -4.57, "lower_mark_eV": -5.0, "upper_mark_eV": -3.7}}, "states_at_the_fermi_level_per_eV_per_atom": 0.42, "mean_states_per_eV_per_atom_in_ranges_from_the_fermi_level": {"−1.5 to 0 eV": 0.24, "−0.3 to 0 eV": 0.43, "0 to 0.3 eV": 0.45, "0 to 1.5 eV": 0.9}, "shares_at_the_fermi_level_percent": {"La 5d": 71, "La 4f": 15, "Sb 5p": 5, "S 3p": 3, "Te 5p": 1, "the rest": 6}, "states_at_the_fermi_level_per_eV_per_atom_of_its_element": {"La 5d": 0.6, "La 4f": 0.12, "Sb 5s": 0.002, "Sb 5p": 0.12, "Te 5s": 0.002, "Te 5p": 0.057, "S 3p": 0.044}}, "structure": {"cell": {"a": 19.085, "b": 4.368, "c": 8.77, "beta": 103.49}, "sites": [["La", "4i", 0.1619, 0, 0.5956], ["La", "4i", 0.1739, 0, 0.0716], ["La", "4i", 0.4944, 0, 0.2701], ["Sb", "4i", 0.3343, 0, 0.6686], ["Te", "2a", 0, 0, 0], ["S", "2c", 0, 0, 0.5], ["S", "4i", 0.3336, 0, 0.1659]], "relaxed_in": "r²SCAN+rVV10", "starting_structure": "a calculated one from the Alexandria database"}, "ground_state": {"method": "r²SCAN+rVV10", "program": "our DFT code", "energy_above_hull_meV_per_atom": 48, "magnetic_order": "none"}, "notes_on_the_results": {"notes": ["Part of La 5d lies far down, among the s bands, which pull its lower mark down to −8.4 eV, and can pull its centre too, which comes out at −2.99 eV, so neither is given as a value.", "Within 1.5 eV of the Fermi level the density of states, per eV and atom and averaged over about 0.1 eV, is highest (2.82) at the upper end of that range. Within 1.5 eV of the Fermi level it is lowest (0.068) at −1.25 eV."]}, "run_times": {"this_property": ["Our DFT code, r²SCAN+rVV10 single point with density of states (12 atoms, 256 k-points, 2,048-point k-mesh for the density of states): 2.3 min on 16 vCPUs (AMD EPYC)."]}}